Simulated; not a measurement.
{"formula": "BaMnSnF6", "space_group": "P3", "property": "lattice thermal conductivity", "of": {"temperature_K": 300}, "method": {"name": "the phonons' Boltzmann equation with three-phonon, four-phonon and isotope scattering but none by spins, and wave-like tunnelling between branches, on forces from r²SCAN+U", "program": "The DFT code, phono3py 4.13 and FourPhonon 1.3, with our own scripts for the force constants", "known_error": "In our tests near 300 K, some in PBEsol, crystals that were too anharmonic for this method or had imaginary modes came out at 0.3 to 4 times the measured value."}, "notes": ["The crystal is taken as perfectly ordered, and any mixing of its elements on one kind of site, as in a solid solution, would usually lower the conductivity, and greatly if their masses differ widely.", "An element's sites are numbered in the order in which the structure lists them.", "Wavevectors q are in the reciprocal axes of the conventional cell.", "The values leave out spin–orbit coupling.", "The remaining notes are on the crystal's structure and ground state.", "In our tests on five chlorides and bromides, the gap in r²SCAN with a U was up to 1.5 eV too narrow. We have tested no fluoride, whose gap may be several eV too narrow.", "r²SCAN+U can choose the wrong magnetic order, or give one to a crystal that really has none."], "caution": "Some of these results are doubtful; see the notes after them.", "values": {"conductivity_W_per_m_K": null}, "structure": {"cell": {"a": 6.056, "c": 4.402}, "sites": [["Ba", "1a", 0, 0, 0], ["Mn", "1b", "1/3", "2/3", 0.3502], ["Sn", "1c", "2/3", "1/3", 0.4294], ["F", "3d", 0.0827, 0.7726, 0.5275], ["F", "3d", 0.4547, 0.0252, 0.0979]], "relaxed_in": "r²SCAN+U (U = 1.7 eV on Mn)", "starting_structure": "a calculated one from the Alexandria database"}, "ground_state": {"method": "r²SCAN+U", "program": "dft", "energy_above_hull_meV_per_atom": 53, "magnetic_order": "antiferromagnetic", "kind_of_order_is_decided_in_this_method": false}, "notes_on_the_results": {"notes": ["The conductivity isn't settled, since at 300 K the calculated widths of its phonons are on average 10.9% of their frequencies, and we trust this perturbation theory only up to 8%. The fitted force constants give no imaginary phonon.", "The solution itself came to 1.12 W/(m K), as a mean over directions. That and the figures below may be far off, and count as no values. In our tests, crystals that were too anharmonic mostly came out at 0.4 to 0.9 times their measured conductivities, but CuI at 4 times. The force constants were fitted to the forces in 78 randomly displaced supercells, with Born charges found by perturbation theory with PBEsol+U, on the crystal as relaxed in that, with a U of 3.9 eV on Mn.", "By direction, the solution came to 1.25 W/(m K) in the plane of a and b, and 0.84 along c.", "The forces are those of the antiferromagnetic state that was calculated, at 0 K. Its spins then have less symmetry than the crystal, so the fit averages the force constants over their domains, and misses the harmonic forces by 0.7%. Heat that the spins carry is left out, and so is their scattering of phonons. That scattering would lower the lattice's part, above all where the spins are disordered. In our test at 300 K, MnF₂, MnO and MnTe, and NiO and Fe₂O₃ with a U, came out at 0.7 to 1.4 times their measured conductivities, but Cr₂O₃ at 3.4 times.", "The heat capacity is 2.43 MJ/(m³ K). In displacements as large as classical thermal motion's, the cubic forces are 25% of the harmonic ones. The strongest bonds set that figure, which says little of a loosely held atom. Over all the modes, most of which carry little heat, the phonons' widths are on average 10.9% of their frequencies. Four-phonon collisions make 20% of the scattering of those that carry the heat.", "Half of the heat is carried by phonons below 36 cm⁻¹, and nine tenths below 128, in a spectrum that reaches 436. Half is carried by free paths of over 9.1 nm, in modes that hold 0.53% of the heat capacity. Half is carried by phonons that are faster than 2.1 km/s, and half by those that live longer than 4.2 ps. These medians follow whichever modes still carry the heat, so more scattering can raise them.", "By frequency, in steps of 25 cm⁻¹ from zero, the shares of the heat are 29, 40, 13, 5, 3, 2, 1, 1, 1 and 1%, with 4% above 250. By branch, counted from the lowest at each wavevector, the first 6 carry 25, 32, 25, 2, 1 and 2%, and the other 21 together 13%.", "These are the 8 modes with the largest shares of the heat on this mesh of 1,053 wavevectors, each with its number of equivalent wavevectors, its frequency, speed and lifetime, and their joint share: branch 1 at q = (1/9, 0, 0), ×6, 15 cm⁻¹, 2.1 km/s, 26 ps, 6.0%; branch 2 at q = (1/9, 0, 0), ×6, 17 cm⁻¹, 2.4 km/s, 20 ps, 5.8%; branch 3 at q = (1/9, 0, 0), ×6, 29 cm⁻¹, 4.0 km/s, 6.2 ps, 4.9%; branch 3 at q = (0, 0, 1/13), ×2, 21 cm⁻¹, 3.6 km/s, 19 ps, 3.4%; branch 3 at q = (0, 1/9, 1/13), ×6, 36 cm⁻¹, 3.7 km/s, 5.2 ps, 2.9%; branch 2 at q = (1/9, 0, 1/13), ×6, 19 cm⁻¹, 2.1 km/s, 15 ps, 2.8%; branch 3 at q = (1/9, 0, 1/13), ×6, 37 cm⁻¹, 3.8 km/s, 4.4 ps, 2.6%; branch 2 at q = (0, 1/9, 1/13), ×6, 21 cm⁻¹, 2.4 km/s, 11 ps, 2.6%. The modes nearest Γ also stand for the longer waves that the mesh misses, so their shares, and those of the lowest frequencies, depend on the mesh. The four-phonon rates are sampled at random, so the lifetime and share of a mode that is scattered mostly that way can be far off.", "It would be 16% higher without four-phonon scattering, the same with one isotope of each element, and the same by relaxation times. Tunnelling between modes gives 43% of it, or 0.48 W/(m K), which is left out of the shares of the heat above. Our own correction for the longest sound waves, which phono3py's mesh samples poorly, gives 9% of the conductivity. In grains of 100 nm, whose walls scatter every phonon, it is 1.02 W/(m K), or 91% as much. That includes 0.48 W/(m K) of tunnelling, which was calculated again with the walls' scattering added to the modes' widths. Of the heat in those grains, tunnelling aside, half is carried below 40 cm⁻¹ and nine tenths below 149, and the lowest three branches carry 78%. With tunnelling, the conductivity within such a grain is 1.15 W/(m K) along a, 1.15 along b and 0.75 along c. Tunnelling isn't calculated again for the mean values without four-phonon scattering and with one isotope of each element, but is held at 0.48 W/(m K).", "By the fitted force constants, the lowest optical mode at Γ is 80 cm⁻¹, moving the atoms mostly perpendicular to c, with 60% of its kinetic energy on F (52% on F1) and 39% on Sn; and the lowest mode of the waves that double the cell, at L, is 30 cm⁻¹, with 48% of its kinetic energy on Ba, 24% on F (13% on F2 and 12% on F1) and 19% on Mn. Under 40 cm⁻¹ the fit can be off by tens of cm⁻¹, and can hide a weak instability. A mode can be low because its atoms are heavy, so these shares needn't show which atom is held most loosely.", "At 300 K its phonons are strongly damped. Heat then also shifts their frequencies, which is left out, and can change the value by a third or more.", "A separate calculation of its harmonic spectrum, by frozen waves, found no imaginary mode at its own wavevectors.", "The remaining notes are on the crystal's structure and ground state.", "The magnetic order is undecided, since the lowest states are too close to rank with confidence.", "The gap depends on the order: in r²SCAN+U and on the same k-points, another state, with a net moment of 5.0 μB per formula unit, has a gap that is 0.05 eV narrower."]}, "run_times": {"this_property": ["Drawing of randomly displaced supercells: 2 s on 4 vCPUs (Intel Xeon).", "r²SCAN+U single point, 82 runs (spin-polarised): from 10 s (54 atoms, 4 k-points) to 45 s (90 atoms, 2×2×2 k-mesh) on 16 vCPUs, summing to 31 min.", "PBEsol+U single point (18 atoms, 36 k-points, spin-polarised): 23 s on 4 vCPUs (AMD EPYC).", "PBEsol+U single point (18 atoms, 150 k-points, spin-polarised): 23 s on 16 vCPUs (AMD EPYC).", "PBEsol+U relaxation (18 atoms, 36 k-points, spin-polarised, 6 steps): 17 s on 16 vCPUs (AMD EPYC).", "PBEsol+U single point with band energies, 2 runs (18 atoms, 150 k-points, spin-polarised): 43 s (bands at 77 k-points) and 83 s (bands at 155 k-points) on 16 vCPUs.", "PBEsol+U DFPT permittivity and Born charges with their ground state (18 atoms, 36 k-points, further k-points of its own for the field's response, spin-polarised): 38 s on 16 vCPUs (AMD EPYC).", "phono3py and FourPhonon, phonon Boltzmann transport with three-phonon scattering and randomly sampled four-phonon processes, after a fit of force constants to given forces (9 atoms, 1,053 three-phonon q-points): 3.5 min on 16 vCPUs (AMD EPYC).", "Together these used 10 vCPU-hours."]}}